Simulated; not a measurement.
{"formula": "Ba5Hg2Sb4O2", "space_group": "C2/m", "property": "Bader charges", "method": {"name": "r²SCAN+rVV10, with Bader's analysis of the density", "program": "our DFT code", "known_error": "In our tests on over 100 crystals, our DFT code's and VASP's mean charges of an element differed by 0.01 e in the median, and by about 0.3 e at most, in perchlorates, where our DFT code's match a calculation with all the electrons."}, "notes": ["Sites are numbered by element in the order of the structure's list, and are given only where an element's atoms differ by 0.05 e or more.", "A Bader charge is not an oxidation state: in a salt it's usually smaller, and in an alloy it also counts how the atoms share the space.", "Our own script averages the atoms' charges, and gives any maximum of the density on a bond between two like atoms of a non-metal or metalloid to those atoms.", "Electrons between the atoms, as in an electride, count as an atom's unless the density has a maximum there.", "The values leave out spin–orbit coupling."], "caution": "The crystal's structure or ground state is in some doubt; see the notes after the results.", "structure": {"cell": {"a": 17.016, "b": 5.003, "c": 12.271, "beta": 133.32}, "sites": [["Ba", "2a", 0, 0, 0], ["Ba", "4i", 0.0335, 0, 0.7096], ["Ba", "4i", 0.3042, 0, 0.6502], ["Hg", "4i", 0.2591, 0, 0.1272], ["Sb", "4i", 0.3658, 0, 0.0134], ["Sb", "4i", 0.3925, 0, 0.4388], ["O", "4i", 0.1258, 0, 0.3097]], "relaxed_in": "r²SCAN+rVV10", "starting_structure": "a calculated one, made by putting other elements into a structure from the Materials Project or the Crystallography Open Database and relaxing it with the learned potential PET-OMat"}, "values": {"mean_charges_e": {"Ba": 1.36, "Hg": -0.3, "Sb": -0.83, "O": -1.45}, "charges_of_unlike_sites_e": {"Ba1": 1.32, "Ba2": 1.32, "Ba3": 1.42, "Sb1": -0.85, "Sb2": -0.8}, "mean_basin_volumes_Å3": {"Ba": 27.0, "Hg": 27.4, "Sb": 38.6, "O": 18.0}}, "ground_state": {"method": "r²SCAN+rVV10", "program": "our DFT code", "energy_above_hull_meV_per_atom": 0, "magnetic_order": "none"}, "notes_on_the_results": {"notes": ["The remaining notes are on the crystal's structure and ground state.", "The ground state's bands, in r²SCAN+rVV10, touch or overlap only slightly, and that functional can close a real gap."]}, "run_times": {"this_property": ["Our DFT code, r²SCAN+rVV10 single point with Bader charges (13 atoms, 300 k-points): 20 s on 16 vCPUs (AMD EPYC)."]}}